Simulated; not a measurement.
{"formula": "Ce2Rh3Ge5", "space_group": "Ibam", "property": "orbital make-up of the electronic states", "method": {"name": "r²SCAN, with Löwdin's projections of the states", "program": "our DFT code", "known_error": "In our tests on 61 crystals, our DFT code and VASP agreed within 0.05 eV on a centre and 1 point on a share nine times in ten, but another choice of orbitals often changes a share by 10 to 60% of itself, and typically moves a centre by 0.1 eV, or by 0.3 for an early metal's d and 0.7 for a metal's p."}, "notes": ["Our DFT code projects the states on free atoms' orbitals, made orthogonal by Löwdin's method, and our own script averages over energy, so counts and shares are approximate.", "A shell's centre is the mean energy of the middle 80% of its filled states, over all its element's atoms, and its marks are the means around their 10% and 90% points. Its count includes its share of the bonds, so a formally empty shell has one too.", "Energies are from the Fermi level, and states are counted down to −12 eV, or −17 for Ce 5d, Ge 4s and Ge 4p. A shell may have gaps between its marks, so its centre is a mean and needn't be a level. Weight in a distant band can pull a mark far out, and the centre too.", "Densities of states are of both spins, and are converged to about 5%, except beside narrow peaks and in dips. Those at the Fermi level are averaged over about 0.1 eV, so beside a steep edge they take in its tail.", "The rest of the states lies in shells that aren't named, such as most elements' outer s, or in no orbital, as between the atoms. Most metals' empty p shells aren't projected on, so their neighbours' counts and shares take in part of that weight.", "The d shell of Ce is wide enough to take in part of the neighbours' states, so its weight in the filled states and at the Fermi level can be too high.", "These states are calculated without spin–orbit coupling, which would split Ce 4f.", "The remaining notes are on the crystal's structure and ground state.", "r²SCAN leaves the 4f electron of trivalent Ce at the Fermi level, which can make an insulator a metal. A partly filled 4f shell has several states in r²SCAN, and a calculation can end in one that is up to 0.1 eV per atom above the lowest.", "r²SCAN can give a metal moments that are too large, or that the real one lacks, and can choose the wrong order."], "caution": "The crystal's structure or ground state is in some doubt; see the notes after the results.", "structure": {"cell": {"a": 10.117, "b": 12.013, "c": 6.058}, "sites": [["Ce", "8j", 0.231, 0.3671, 0], ["Rh", "4a", 0, 0, 0.25], ["Rh", "8j", 0.1077, 0.6409, 0], ["Ge", "4b", 0.5, 0, 0.25], ["Ge", "8g", 0, 0.2235, 0.25], ["Ge", "8j", 0.158, 0.1002, 0]], "relaxed_in": "r²SCAN", "starting_structure": "a calculated one from the Materials Project"}, "values": {"filled_shells": {"Ce 5d": {"electrons_per_atom": 2.3, "centre_eV": -2.75, "lower_mark_eV": -8.3, "upper_mark_eV": -0.4}, "Ce 4f": {"electrons_per_atom": 1.1, "centre_eV": -0.37, "lower_mark_eV": -2.1, "upper_mark_eV": -0.1}, "Rh 4d": {"electrons_per_atom": 8.3, "centre_eV": -2.89, "lower_mark_eV": -4.9, "upper_mark_eV": -1.2}, "Ge 4s": {"electrons_per_atom": 1.3, "centre_eV": -8.94, "lower_mark_eV": -11.2, "upper_mark_eV": -4.4}, "Ge 4p": {"electrons_per_atom": 2.6, "centre_eV": -3.38, "lower_mark_eV": -6.9, "upper_mark_eV": -0.8}}, "states_at_the_fermi_level_per_eV_per_atom": 0.69, "mean_states_per_eV_per_atom_in_ranges_from_the_fermi_level": {"−1.5 to 0 eV": 0.66, "−0.3 to 0 eV": 0.97, "0 to 0.3 eV": 0.57, "0 to 1.5 eV": 1.33}, "shares_at_the_fermi_level_percent": {"Ce 4f": 39, "Rh 4d": 22, "Ge 4p": 20, "Ce 5d": 15, "Ge 4s": 2, "the rest": 3}, "states_at_the_fermi_level_per_eV_per_atom_of_its_element": {"Ce 5d": 0.51, "Ce 4f": 1.34, "Rh 4d": 0.5, "Ge 4s": 0.027, "Ge 4p": 0.27}}, "ground_state": {"method": "r²SCAN", "program": "our DFT code", "energy_above_hull_meV_per_atom": 0, "magnetic_order": "ferrimagnetic", "kind_of_order_is_decided_in_this_method": false}, "notes_on_the_results": {"notes": ["Within 1.5 eV of the Fermi level the density of states, per eV and atom and averaged over about 0.1 eV, is highest (4.25) at the upper end of that range. Within 1.5 eV of the Fermi level it is lowest (0.36) at +0.40 eV.", "The remaining notes are on the crystal's structure and ground state.", "The magnetic order is undecided, since the lowest states are too close to rank with confidence."]}, "run_times": {"this_property": ["Our DFT code, r²SCAN single point with density of states (20 atoms, 7×7×7 k-mesh, 13×13×13 k-mesh for the density of states, spin-polarised): 13 min on 32 vCPUs (AMD EPYC)."]}}